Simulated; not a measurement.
{"site": "one of the stack's own Al–Sn bonds", "place": "0.7 Å into the SnO from interface 1, SnO(001) under amorphous Al₂O₃", "stack": "amorphous Al₂O₃ on SnO(001)", "series": ["the reactions of one bond (at Sn42–Al124, one of the stack's own Al–Sn bonds) in a stack of amorphous Al₂O₃ on SnO(001), by the reagent"], "model": "The clean cell has 221 atoms and is 10.7 × 10.7 Å in the plane. It repeats 15 Å of SnO and 13 Å of amorphous Al₂O₃, with no vacuum. The periodic stack has 15 Å of SnO(001), at its own lattice, and 13 Å of amorphous Al₂O₃, with two abrupt interfaces and no hydrogen. The glass was melted and quenched between the crystal's faces, with springs to keep the crystal whole, on the learned potential NEP89, and then annealed on the learned potential PET-MAD, while a restraint kept the layers from polarising along the normal. This one was chosen from 8 that r²SCAN+rVV10 relaxed, by their energies, gaps, built-in fields and odd coordinations. r²SCAN+rVV10 aged it by keeping whichever of 350 local disturbances lowered it, and relaxed its atoms and its period. Every Sn keeps its four O neighbours, and the outer ones' lone pairs face the glass. Three of those bond to Al, at 2.65 to 2.96 Å, and no other bond crosses. The disorder of so small a cell leaves a built-in field of about 0.2 V/nm in the SnO, in r²SCAN+rVV10. It is one model of many possible local structures.", "method": "Plane-wave PAW DFT in our DFT code, with waves that fade out about a cutoff of 510 eV and end at 561, the one k-point (¼, ¼, ¼) and 0.01 eV of Gaussian smearing. A model of springs sketched routes for this step, with its possible partners and the sides from which they meet. A learned potential followed those, and proposed 3 routes. The meta-GGA r²SCAN took a single point at each one's top, and relaxed the ends of each, with all atoms free in a fixed lattice. It ran a climbing-image nudged elastic band of five inner images on 2 of them, and the one with about the lowest top is given, with a preference for the named bonds and for low ends. The screened hybrid HSE06 then relaxed that route's ends and band again. The values in the double range-separated hybrid HISS are single points on HSE06's structures. The values in the GGA RPBE are single points on r²SCAN's structures. In this stack r²SCAN has rVV10 and HSE06 has D3(BJ), and the others have no dispersion. The periodic images of each stage's fitted dipole are removed by this study's own model of layered dielectrics. Every functional's start, top and end were solved with a search for lower electronic states. This is one step at one site of one model, and another mechanism can be lower. The energies have no vibrations, tunnelling or temperature.", "known_errors": "Against 10 measured activation energies of H₂'s reaction with dangling bonds and of the H's loss, with zero-point terms, HSE06 was 0.35 eV off on average (16% of their size). That missed our marks, but beat predicting no change between like cases. The others' mean misses were: HISS 0.36 eV (17%), r²SCAN 0.39 eV (18%). At the Si and Ge of a channel, its barriers counted from H₂ in the gas were on average 0.33 eV too low (21%), and its energies to free an H atom 0.48 eV too high (18%). Some of the measured barriers count from H₂ dissolved in the oxide, which could move that first error by 0.1 eV (6%) either way. Those are all in Si, SiGe, SiC or SiO₂, and no other material's, passivant's or step's energy was checked. In 162 cases drawn at random, a wider search from another seed found a top over 0.1 eV lower in r²SCAN for 11, by up to 1.05 eV (65% of its barrier). In 124 cases, VASP's r²SCAN barrier on the same structures differed by 0.01 eV on average (0.9%).", "notes": ["In r²SCAN another route's start, with the reactants placed otherwise, lies 0.08 eV under this one's, so the barrier from there is that much higher.", "The two paths differ in whether Sn33–O94 and Sn40–O81 change, so some of the functionals' spread may come from that.", "The step differs from its name, as in HSE06 H223 ends on Sn45, and not on the bond's own Sn42, while H222 bridges Sn42 and Al124."], "conventions": "The reaction energy is the end's less the start's. Each is this route's own local minimum, with the reactants or the products side by side, and their lowest form can lie well under it. Atoms keep their numbers in the clean stack, but for added ones and the site's own H, which follow those, and z runs across the layers. Each near atom is given in one periodic image, so a bond may cross the cell's edge. An IAO charge is an atom's charge in our DFT code's intrinsic atomic orbitals.", "bonds_in_HSE06": {"broken": ["Sn33–O94", "Sn35–O82", "Sn36–O71", "Sn40–O81", "Sn42–Al124", "Sn45–O83", "Sn45–O88", "H222–H223"], "formed": ["Sn42–H222", "Sn45–H223", "Al124–H222"]}, "barrier_eV": {"HSE06": 2.69, "HISS": 2.67, "r²SCAN": 2.7, "RPBE": 2.8}, "reverse_barrier_eV": {"HSE06": 0.32, "HISS": 0.41, "r²SCAN": 0.21, "RPBE": 0.07}, "reaction_energy_eV": {"HSE06": 2.37, "HISS": 2.26, "r²SCAN": 2.49, "RPBE": 2.73}, "eV over the neutral site alone and H₂ in the gas": {"start": {"HSE06": -0.09, "HISS": 0.08, "r²SCAN": -0.05, "RPBE": 0.3}, "top": {"HSE06": 2.59, "HISS": 2.75, "r²SCAN": 2.66, "RPBE": 3.11}, "end": {"HSE06": 2.28, "HISS": 2.34, "r²SCAN": 2.44, "RPBE": 3.03}}, "agreement_of_the_functionals": {"spread_of_the_barrier": "0.13 eV, or 5% of HSE06's barrier", "all_give_the_reaction_energy_one_sign": true}, "paths": {"HSE06": {"distance_along_it_angstrom": [0.0, 0.72, 1.92, 2.51, 3.96, 4.9, 6.46], "uncorrected_energy_eV": [0.0, 0.0, 0.05, 0.13, 0.96, 2.69, 2.37], "lengths_angstrom": {"Sn33–O94": [2.2, 2.21, 2.23, 2.25, 2.43, 2.48, 2.57], "Sn35–O82": [2.21, 2.23, 2.28, 2.32, 2.64, 2.77, 2.77], "Sn36–O71": [2.22, 2.23, 2.28, 2.35, 2.99, 3.08, 3.1], "Sn40–O81": [2.19, 2.2, 2.21, 2.22, 2.35, 2.5, 2.59], "Sn42–Al124": [2.67, 2.67, 2.68, 2.68, 2.72, 3.0, 3.33], "Sn42–H222": [4.23, 3.73, 3.26, 2.94, 2.26, 1.87, 1.77], "Sn42–H223": [4.09, 3.83, 3.42, 3.32, 2.88, 2.84, 3.05], "Sn45–O83": [2.24, 2.24, 2.24, 2.25, 2.57, 3.14, 3.25], "Sn45–O88": [2.17, 2.17, 2.18, 2.19, 2.52, 3.12, 3.24], "Sn45–H223": [3.29, 3.06, 2.8, 2.75, 2.53, 1.92, 1.83], "Al124–H222": [3.88, 3.48, 3.11, 2.88, 2.29, 1.85, 1.68], "H222–H223": [0.75, 0.75, 0.75, 0.75, 0.75, 1.42, 2.48]}}, "r²SCAN": {"distance_along_it_angstrom": [0.0, 0.42, 1.85, 3.0, 4.04, 4.93, 6.28], "uncorrected_energy_eV": [0.0, 0.0, 0.05, 0.27, 1.1, 2.71, 2.49], "lengths_angstrom": {"Sn35–O82": [2.22, 2.22, 2.26, 2.34, 2.53, 2.64, 2.64], "Sn36–O71": [2.23, 2.23, 2.28, 2.46, 2.92, 2.99, 2.99], "Sn42–Al124": [2.66, 2.66, 2.66, 2.67, 2.71, 2.99, 3.29], "Sn42–H222": [4.38, 4.08, 3.23, 2.65, 2.22, 1.85, 1.76], "Sn42–H223": [4.16, 3.91, 3.57, 3.25, 2.84, 2.88, 3.05], "Sn45–O83": [2.23, 2.24, 2.24, 2.26, 2.6, 3.1, 3.21], "Sn45–O88": [2.18, 2.18, 2.19, 2.21, 2.59, 3.09, 3.2], "Sn45–H223": [3.38, 3.18, 2.89, 2.74, 2.46, 1.91, 1.84], "Al124–H222": [4.01, 3.81, 3.03, 2.66, 2.25, 1.81, 1.67], "H222–H223": [0.75, 0.75, 0.75, 0.75, 0.76, 1.51, 2.44]}}}, "hydrogen's_vibrations_in_r²SCAN": {"moving_atoms_with_all_others_held": ["H222", "H223"], "harmonic_modes_per_cm": {"start": [127, 170, 236, 398, 414, 4334], "top": ["659i", 538, 771, 813, 1272, 1625], "end": [469, 569, 634, 799, 1477, 2100], "H₂ in the gas": [4437]}, "zero_point_energy_to_add_eV": {"barrier": {"H": -0.041, "D": -0.029}, "top_over_H₂_in_the_gas": {"H": 0.04, "D": 0.03}, "reverse_barrier": {"H": -0.064, "D": -0.045}, "reaction_energy": {"H": 0.023, "D": 0.016}}}, "rates": {"about": "Estimates as (kT/h) exp(−barrier/kT), with any zero-point term above, and with no entropy or tunnelling. They are for atoms that already lie as at that end, so the supply of a reactant isn't in them. A barrier under 0.15 eV has none, nor has a path with no top between its ends, or an end that is held or that lies over a dip. The isotope ratio is from the harmonic partition functions of the modes above. An error of 0.1 eV is a factor of 18 at 125 °C, and of 6 at 400 °C.", "forward at 125 °C": {"log10_per_second": {"HSE06": -20.6, "HISS": -20.4, "r²SCAN": -20.7, "RPBE": -22.0}, "spread_in_decades": 1.6, "rate_over_that_with_D_for_every_moving_H": 3.1}, "forward at 400 °C": {"log10_per_second": {"HSE06": -6.7, "HISS": -6.5, "r²SCAN": -6.8, "RPBE": -7.5}, "spread_in_decades": 1.0, "rate_over_that_with_D_for_every_moving_H": 2.4}, "reverse at 125 °C": {"log10_per_second": {"HSE06": 9.7, "HISS": 8.5}, "spread_in_decades": 1.2, "rate_over_that_with_D_for_every_moving_H": 2.0}, "reverse at 400 °C": {"log10_per_second": {"HSE06": 11.2, "HISS": 10.6}, "spread_in_decades": 0.6, "rate_over_that_with_D_for_every_moving_H": 1.7}}, "electrons_in_HSE06": {"gap of SnO, eV": 0.24, "start": {"iao_charges": {"H222": 0.03, "H223": -0.01, "Sn42": 1.15, "Al124": 1.04}}, "top": {"iao_charges": {"H222": -0.06, "H223": -0.21, "Sn42": 1.44, "Al124": 1.16}, "localised orbitals over the valence edge of SnO": [{"eV": 1.65, "spin": "both", "filling": 0.0, "largest_shares": {"Sn42": 0.16, "H222": 0.11, "O82": 0.07, "O81": 0.06}}]}, "end": {"iao_charges": {"H222": -0.24, "H223": -0.23, "Sn42": 1.6, "Al124": 1.27}, "localised orbitals over the valence edge of SnO": [{"eV": 1.73, "spin": "both", "filling": 0.0, "largest_shares": {"Sn42": 0.12, "H222": 0.07, "O71": 0.06, "O94": 0.05}}]}}, "ends_in_HSE06": {"start": [{"atom": "H222", "bonds_angstrom": {"H223": 0.746}}, {"atom": "H223", "bonds_angstrom": {"H222": 0.746}}, {"atom": "Sn42", "bonds_angstrom": {"O94": 2.072, "O82": 2.076, "O71": 2.116, "O81": 2.151, "Al124": 2.671}}, {"atom": "Al124", "bonds_angstrom": {"O166": 1.845, "O199": 1.86, "O215": 1.9, "O217": 1.978, "Sn42": 2.671}}], "end": [{"atom": "H222", "bonds_angstrom": {"Al124": 1.683, "Sn42": 1.77}, "bond_angles_degrees": [149.7]}, {"atom": "H223", "bonds_angstrom": {"Sn45": 1.833}}, {"atom": "Sn42", "bonds_angstrom": {"H222": 1.77, "O94": 1.975, "O82": 1.981, "O71": 2.003, "O81": 2.022}}, {"atom": "Al124", "bonds_angstrom": {"H222": 1.683, "O166": 1.828, "O199": 1.844, "O215": 1.871, "O217": 1.916}}]}, "near_atoms_in_HSE06_angstrom": {"start": {"H223": [-1.18, -0.31, 1.03], "H222": [-1.33, -1.04, 1.08], "Sn45": [-0.87, 2.04, -1.26], "O71": [0.53, 0.63, -2.3], "Sn42": [1.98, -0.7, -1.53], "O67": [-2.16, 0.69, -2.45], "O166": [1.11, -1.78, 2.06], "Al124": [2.55, -1.32, 1.01], "O94": [0.74, -2.01, -2.53], "O201": [0.46, 0.7, 3.1], "Sn43": [-0.63, -3.36, -1.29], "O215": [2.97, 0.36, 1.78], "Sn46": [-3.45, -0.69, -1.26], "Al114": [2.02, 1.45, 2.77], "Al138": [0.51, -0.99, 3.52], "Sn36": [-0.77, -0.64, -3.58], "O216": [-2.2, 1.57, 3.11], "O217": [2.63, -3.28, 0.77], "O188": [-1.08, -1.2, 4.06], "O82": [3.17, 0.68, -2.53], "Al143": [1.7, -3.45, 2.26], "O81": [3.42, -1.99, -2.48], "Sn35": [1.82, 2.06, -3.61], "O88": [0.46, 3.33, -2.39], "O199": [4.38, -1.58, 1.18], "Al121": [-2.31, 0.07, 4.1], "O83": [-2.2, 3.37, -2.46], "Al136": [4.75, -0.12, 2.07], "Sn33": [2.04, -3.39, -3.65], "O219": [3.18, -3.13, 3.19], "Al134": [4.24, -3.3, 1.66], "Sn40": [4.69, -0.64, -3.65]}, "top, those over 0.1 Å from the start": {"H223": [0.0, 0.0, 0.0], "H222": [1.28, -0.59, -0.12], "Sn45": [-0.52, 1.68, -0.78], "O71": [1.09, 1.17, -2.03], "Sn42": [2.14, -0.56, -1.78], "O67": [-1.76, 0.73, -2.21], "O166": [1.01, -1.83, 2.11], "Al124": [2.45, -1.37, 1.08], "O94": [0.65, -1.58, -2.64], "Sn43": [-0.66, -3.1, -1.28], "Sn46": [-3.24, -0.72, -1.2], "Sn36": [-0.84, -0.53, -3.72], "O217": [2.51, -3.27, 0.77], "O82": [3.65, 0.54, -2.5], "O81": [3.32, -2.1, -2.41], "Sn35": [1.88, 2.37, -3.6], "O88": [0.72, 3.82, -2.68], "O83": [-2.14, 3.6, -2.65], "Sn40": [4.99, -0.69, -3.61]}, "end, those over 0.1 Å from the start": {"H223": [-0.47, -0.12, -0.27], "H222": [1.93, -0.76, -0.24], "Sn45": [-0.66, 1.63, -0.8], "O71": [0.99, 1.2, -2.09], "Sn42": [2.01, -0.51, -1.99], "O67": [-1.92, 0.86, -2.36], "O166": [1.07, -1.87, 2.14], "Al124": [2.56, -1.43, 1.17], "O94": [0.5, -1.55, -2.72], "O201": [0.46, 0.62, 3.16], "Sn43": [-0.73, -3.01, -1.33], "O215": [2.97, 0.26, 1.85], "Sn46": [-3.36, -0.64, -1.29], "Al114": [2.01, 1.36, 2.83], "Al138": [0.49, -1.07, 3.59], "Sn36": [-0.98, -0.46, -3.81], "O82": [3.55, 0.57, -2.61], "Al143": [1.67, -3.54, 2.32], "O81": [3.18, -2.09, -2.48], "Sn35": [1.79, 2.44, -3.65], "O88": [0.66, 3.89, -2.72], "O83": [-2.22, 3.71, -2.74], "Al136": [4.77, -0.2, 2.12], "Sn40": [4.92, -0.63, -3.73]}}, "other_routes_in_r²SCAN": ["Its top lies 0.05 eV over the given one's.", "Its end relaxed to quite another structure."], "run_times": ["r²SCAN relaxation in our DFT code (221 atoms): 80 s on 16 vCPUs (AMD EPYC).", "r²SCAN single point with a search for lower states in our DFT code, 4 runs (221 to 223 atoms): 106 to 119 s each on 16 vCPUs (AMD EPYC).", "sketches of the reaction's routes from a model of springs: 4 s on 2 vCPUs (AMD EPYC).", "searches for saddles and their ends with a learned potential, and not DFT (223 atoms): 116 s on one shared H100.", "r²SCAN single point in our DFT code, 3 runs (223 atoms): 32 to 37 s each on 16 vCPUs (AMD EPYC).", "r²SCAN relaxation of a reaction's end in our DFT code, 6 runs (223 atoms): 93 to 222 s each on 16 vCPUs (AMD EPYC).", "r²SCAN elastic band in our DFT code, 2 runs (223 atoms): 731 to 737 s each on 16 vCPUs (AMD EPYC).", "HSE06 relaxation in our DFT code (221 atoms): 338 s on 16 vCPUs (AMD EPYC).", "HSE06 single point with a search for lower states in our DFT code, 4 runs (221 to 223 atoms): 34 to 43 s each on one H200.", "HSE06 relaxation of a reaction's end in our DFT code, 2 runs (223 atoms): 333 to 383 s each on 16 vCPUs (AMD EPYC).", "HSE06 elastic band in our DFT code (223 atoms): 132 s on one H200.", "HISS single point with a search for lower states in our DFT code, 4 runs (221 to 223 atoms): 51 to 60 s each on one H200.", "RPBE single point with a search for lower states in our DFT code, 4 runs (221 to 223 atoms): 68 to 91 s each on 16 vCPUs (AMD EPYC).", "r²SCAN displacements of hydrogen in our DFT code, 3 runs (223 atoms): 233 to 313 s each on 16 vCPUs (AMD EPYC)."]}